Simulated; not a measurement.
{"title": "The residual resistivity of Ta (bcc) with C between the sites, 3.0 for each 100 of all its sites", "composition, at.%": {"Ta": 97.1, "C": 2.9}, "the perfect crystal": "Ta (bcc), Im-3m (229)", "series": ["The residual resistivity of Ta (bcc) with C between the sites", "The residual resistivity of Ta (bcc) with defects, about 3 for each 100 of all the crystal's sites", "The residual resistivity of conductors with C between the sites, about 3 for each 100 of all the crystal's sites"], "method": "The Kubo–Greenwood formula, summed by our own script on the levels and velocities of plane-wave PAW DFT in VASP 6.6.1, in r²SCAN, PBEsol and LDA, all on structures that PBEsol relaxed at 520 eV on 2×2×2 k-points. Each method has one self-consistent run on each cell, on 8 other inequivalent k-points, at 400 eV, with a Gaussian smearing of 0.1 eV and the PBE PAW datasets C and Ta. The runs have no spin, and no moments were tried. A periodic cell conducts perfectly by itself, so each one's conductivity, as a mean over directions, was summed with an added scattering rate η of 0.1 to 0.5 eV (a Lorentzian's half width), and fitted to 1/(ρ + aη) + cη. The result is the cells' mean ρ, and the extrapolation is our own. The atoms are at rest, so it leaves out phonons, as well as grain boundaries, surfaces, spin–orbit coupling and localisation beyond the cell.", "structures found by": "Three supercells of different shapes each had 200 Ta sites. In each, 6 C atoms were put at random, but at least 2.45 Å apart, on images of one place. That place is the lowest that the learned potential PET-MAD found for a lone one, by relaxing it from 3 holes and points between neighbours. Each cell was shaken and relaxed on PET-MAD, and PBEsol then relaxed its atoms and its cell. The disorder is frozen in, and wasn't annealed. We didn't calculate whether the crystal would hold so much, or would hold it in this form, so a real film may instead have other defects, clusters or a second phase.", "our tests": "We compared about 680 of our results with about 3 defects for each 100 sites, in PBEsol, with the dilute limit by another method and program, which they needn't match exactly. In hosts with ample carriers, about 530 defects with no spin gave a median of 0.99 times that limit, with four fifths between 0.78 and 1.22 times, and all between 0.3 and 2.5. Another 70 weak scatterers, whose limit is under 5 µΩ·cm, gave 0.8 to 2.3 times, and 34 that were run with spin 0.2 to 1.9. In semimetals and other hosts with few carriers, 46 gave 0.1 to 3.3 times. That leaves out the cases that we call unresolved and ten whose guests lay in another place, and no larger amount was compared. The functionals share these errors, so their spread is no bound on them.", "lab check": "This method narrowly passed its lab check on crystals. r²SCAN (or PBEsol, for three with moments) was off by a factor of 1.32 on average, where our limit for passing is 1.35, against the measured residual resistivities of 21 crystals with 2 to 26% of vacancies or solutes. It gave 0.6 to 1.3 times the measured value, but 3.5 times for one nitride whose perfect crystal is unstable. It put in the right order all ten pairs that differ only in amount, and whose measured values differ by over 20%. None had interstitials or exchanged atoms, and none was of NiAl, TiN, Ru, Mo, Rh or Ir.", "results": {"r²SCAN": {"the residual resistivity, in µΩ·cm": 15.6, "the same from each cell alone, µΩ·cm": [14.8, 16.9, 15.1], "the same from η of 0.2 to 0.6 eV, µΩ·cm": 16.2, "the same for the perfect crystal, which should give zero, µΩ·cm": 0.0, "states at the Fermi level, per eV and atom": 1.1, "the perfect crystal's states there": 1.2}, "PBEsol": {"the residual resistivity, in µΩ·cm": 15.2, "the same from each cell alone, µΩ·cm": [14.5, 17.0, 14.0], "the same from η of 0.2 to 0.6 eV, µΩ·cm": 15.7, "the same for the perfect crystal, which should give zero, µΩ·cm": 0.0, "states at the Fermi level, per eV and atom": 1.1, "the perfect crystal's states there": 1.3}, "LDA": {"the residual resistivity, in µΩ·cm": 15.1, "the same from each cell alone, µΩ·cm": [14.9, 16.8, 13.7], "the same from η of 0.2 to 0.6 eV, µΩ·cm": 15.7, "the same for the perfect crystal, which should give zero, µΩ·cm": 0.0, "states at the Fermi level, per eV and atom": 1.1, "the perfect crystal's states there": 1.3}}, "the methods' range, as % of their mean": 3, "the resistivity over the number of defects for each 100 of all the sites, µΩ·cm": {"r²SCAN": 5.2, "PBEsol": 5.1, "LDA": 5.0}, "each element's rough share of the states at the Fermi level within the atoms' spheres, in r²SCAN, %": {"Ta": 100, "C": 0}, "the relaxed cells, in PBEsol": {"density, g/cm³": 16.9, "the perfect crystal's density, g/cm³": 17.1, "swelling over the perfect crystal with as many sites, % by volume (unsure by 0.5 points or more)": 1.4, "a guest's mean number of host atoms within 1.25 times its distance from the second nearest": {"Ta": 6.0}, "the largest principal strain of any cell against the perfect crystal, at equal volumes, % (unsure by up to 2 points)": 0.8, "rms move of the atoms from their sites, Å": 0.13, "shortest and typical distance from an atom of the first element to the nearest of the second, Å": {"C–C": [3.84, 5.04], "C–Ta": [2.04, 2.05], "Ta–Ta": [2.63, 2.8]}}, "the first cell": {"vectors, Å": [[-3.273, -6.562, -13.254], [3.269, -13.108, 6.62], [-14.734, -1.641, 4.971]], "atoms, Å": [["C", -11.45, -8.16, 6.59], ["C", -8.18, -14.75, -6.62], ["C", -1.64, -16.39, 1.66], ["C", -11.46, -9.88, 3.16], ["C", -13.11, -16.43, -1.58], ["C", -6.52, -13.12, 4.96], ["Ta", -9.83, -19.69, -3.24], ["Ta", -8.14, -17.99, -4.86], ["Ta", -6.61, -16.32, -6.6], ["Ta", -6.54, -19.69, -3.28], ["Ta", -4.9, -18.04, -4.95], ["Ta", -3.29, -16.41, -6.61], ["Ta", -1.69, -14.81, -8.22], ["Ta", -1.66, -18.05, -4.94], ["Ta", -14.79, -14.7, -4.62], ["Ta", -13.15, -13.17, -6.65], ["Ta", -14.67, -18.0, -1.61], ["Ta", -13.08, -16.45, -3.64], ["Ta", -11.43, -14.71, -4.97], ["Ta", -9.76, -13.19, -6.63], ["Ta", -8.18, -11.49, -8.32], ["Ta", -6.54, -9.85, -9.96], ["Ta", -4.91, -8.2, -11.62], ["Ta", -13.12, -19.69, 0.06], ["Ta", -11.54, -17.99, -1.59], ["Ta", -9.87, -16.45, -3.22], ["Ta", -8.19, -14.76, -4.56], ["Ta", -6.62, -13.19, -6.62], ["Ta", -4.92, -11.5, -8.3], ["Ta", -3.29, -9.84, -9.96], ["Ta", -8.2, -18.08, -1.59], ["Ta", -6.5, -16.45, -3.22], ["Ta", -4.91, -14.77, -4.94], ["Ta", -3.3, -13.13, -6.6], ["Ta", -1.7, -11.44, -8.2], ["Ta", -4.91, -18.07, -1.65], ["Ta", -3.28, -16.41, -3.28], ["Ta", -1.66, -14.79, -4.91], ["Ta", -0.05, -16.46, -3.19], ["Ta", -16.37, -9.86, -6.64], ["Ta", -14.74, -8.21, -8.25], ["Ta", -14.74, -11.49, -4.96], ["Ta", -13.1, -9.88, -6.62], ["Ta", -11.46, -8.24, -8.25], ["Ta", -14.66, -14.88, -1.59], ["Ta", -13.05, -13.09, -3.25], ["Ta", -11.47, -11.48, -4.97], ["Ta", -9.84, -9.88, -6.62], ["Ta", -8.19, -8.23, -8.28], ["Ta", -6.55, -6.59, -9.94], ["Ta", -13.1, -16.43, 0.46], ["Ta", -11.54, -14.86, -1.59], ["Ta", -9.88, -13.08, -3.24], ["Ta", -8.21, -11.5, -4.94], ["Ta", -6.57, -9.91, -6.64], ["Ta", -4.93, -8.25, -8.32], ["Ta", -3.28, -6.58, -9.94], ["Ta", -11.42, -18.11, 1.76], ["Ta", -9.84, -16.43, 0.08], ["Ta", -8.22, -14.78, -1.59], ["Ta", -6.51, -13.09, -3.24], ["Ta", -4.92, -11.5, -4.97], ["Ta", -3.29, -9.87, -6.64], ["Ta", -16.37, -9.87, -3.34], ["Ta", -8.18, -18.05, 1.68], ["Ta", -6.53, -16.44, 0.0], ["Ta", -4.9, -14.78, -1.65], ["Ta", -3.28, -13.14, -3.32], ["Ta", -1.65, -11.51, -4.98], ["Ta", -3.19, -16.4, 0.08], ["Ta", -1.64, -14.74, -1.62], ["Ta", -0.05, -13.09, -3.23], ["Ta", -0.07, -16.4, 0.1], ["Ta", -14.74, -8.24, -4.97], ["Ta", -13.09, -6.6, -6.6], ["Ta", -14.74, -11.5, -1.64], ["Ta", -13.1, -9.86, -3.31], ["Ta", -11.47, -8.23, -4.97], ["Ta", -9.83, -6.59, -6.61], ["Ta", -13.11, -13.15, 0.03], ["Ta", -11.48, -11.51, -1.63], ["Ta", -9.85, -9.85, -3.32], ["Ta", -8.22, -8.25, -4.98], ["Ta", -6.6, -6.66, -6.67], ["Ta", -4.92, -4.98, -8.25], ["Ta", -13.08, -16.38, 3.41], ["Ta", -11.42, -14.7, 1.76], ["Ta", -9.84, -13.14, 0.0], ["Ta", -8.2, -11.46, -1.68], ["Ta", -6.57, -9.86, -3.34], ["Ta", -4.94, -8.29, -4.99], ["Ta", -3.24, -6.66, -6.68], ["Ta", -9.82, -16.39, 3.35], ["Ta", -8.21, -14.82, 1.59], ["Ta", -6.54, -13.14, -0.06], ["Ta", -4.92, -11.47, -1.69], ["Ta", -3.29, -9.87, -3.35], ["Ta", -1.65, -8.22, -5.01], ["Ta", -6.51, -16.39, 3.29], ["Ta", -4.85, -14.79, 1.6], ["Ta", -3.3, -13.07, -0.07], ["Ta", -1.66, -11.46, -1.68], ["Ta", -0.07, -9.88, -3.39], ["Ta", -1.63, -14.34, 1.66], ["Ta", 0.05, -13.01, -0.03], ["Ta", 1.65, -14.7, 1.65], ["Ta", -16.37, -6.6, -3.29], ["Ta", -14.74, -8.2, -1.68], ["Ta", -13.08, -6.57, -3.29], ["Ta", -13.14, -9.84, -0.05], ["Ta", -11.48, -8.19, -1.65], ["Ta", -9.84, -6.56, -3.31], ["Ta", -8.19, -4.96, -4.97], ["Ta", -13.1, -13.07, 3.33], ["Ta", -11.47, -11.43, 1.67], ["Ta", -9.81, -9.83, -0.06], ["Ta", -8.2, -8.19, -1.69], ["Ta", -6.61, -6.62, -3.28], ["Ta", -4.91, -5.33, -4.98], ["Ta", -11.41, -14.7, 4.99], ["Ta", -9.78, -13.1, 3.29], ["Ta", -8.17, -11.48, 1.51], ["Ta", -6.53, -9.8, -0.07], ["Ta", -4.91, -8.2, -1.67], ["Ta", -3.25, -6.61, -3.29], ["Ta", -1.65, -4.93, -4.98], ["Ta", -9.82, -16.38, 6.62], ["Ta", -8.1, -14.68, 4.96], ["Ta", -6.52, -13.13, 2.91], ["Ta", -4.85, -11.42, 1.55], ["Ta", -3.27, -9.81, -0.04], ["Ta", -1.7, -8.18, -1.68], ["Ta", -4.97, -14.67, 4.97], ["Ta", -3.31, -13.04, 3.34], ["Ta", -1.62, -11.39, 1.65], ["Ta", -0.04, -9.82, 0.02], ["Ta", -1.67, -14.7, 4.95], ["Ta", 0.05, -13.02, 3.36], ["Ta", -13.07, -13.04, 6.61], ["Ta", -14.73, -4.92, -1.63], ["Ta", -14.81, -8.13, 1.57], ["Ta", -13.11, -6.52, -0.03], ["Ta", -11.45, -4.88, -1.67], ["Ta", -13.51, -9.83, 3.23], ["Ta", -11.47, -8.26, 1.61], ["Ta", -9.83, -6.52, -0.05], ["Ta", -8.19, -4.89, -1.66], ["Ta", -6.47, -3.28, -3.39], ["Ta", -11.44, -11.36, 4.84], ["Ta", -9.41, -9.82, 3.23], ["Ta", -8.13, -8.11, 1.54], ["Ta", -6.54, -6.51, -0.06], ["Ta", -4.92, -4.9, -1.68], ["Ta", -3.35, -3.25, -3.39], ["Ta", -11.46, -14.73, 8.27], ["Ta", -9.81, -13.08, 6.62], ["Ta", -8.06, -11.57, 4.99], ["Ta", -6.52, -9.87, 3.19], ["Ta", -4.89, -8.15, 1.58], ["Ta", -3.28, -6.51, -0.02], ["Ta", -1.67, -4.87, -1.67], ["Ta", -8.24, -14.78, 8.35], ["Ta", -6.52, -13.11, 7.02], ["Ta", -4.96, -11.53, 4.97], ["Ta", -3.22, -9.83, 3.25], ["Ta", -1.61, -8.17, 1.64], ["Ta", -0.05, -6.48, 0.0], ["Ta", -3.27, -13.08, 6.65], ["Ta", -1.64, -11.44, 4.99], ["Ta", 0.01, -9.8, 3.33], ["Ta", -0.01, -13.1, 6.62], ["Ta", 1.63, -11.46, 4.98], ["Ta", -14.77, -4.88, 1.64], ["Ta", -13.16, -6.49, 3.22], ["Ta", -11.46, -4.9, 1.62], ["Ta", -9.82, -3.26, 0.02], ["Ta", -13.04, -9.72, 6.6], ["Ta", -11.47, -8.23, 4.54], ["Ta", -9.78, -6.5, 3.23], ["Ta", -8.18, -4.88, 1.62], ["Ta", -6.53, -3.26, -0.03], ["Ta", -11.51, -11.49, 8.21], ["Ta", -9.88, -9.72, 6.58], ["Ta", -8.12, -8.14, 4.94], ["Ta", -6.56, -6.48, 3.23], ["Ta", -4.91, -4.87, 1.61], ["Ta", -3.28, -3.24, -0.05], ["Ta", -1.63, -1.6, -1.66], ["Ta", -9.84, -13.11, 9.94], ["Ta", -8.18, -11.48, 8.28], ["Ta", -6.46, -9.76, 6.65], ["Ta", -4.89, -8.18, 4.58], ["Ta", -3.22, -6.5, 3.22], ["Ta", -1.62, -4.88, 1.63], ["Ta", -0.01, -3.25, -0.03], ["Ta", -1.63, -8.19, 4.97], ["Ta", 0.01, -6.55, 3.33], ["Ta", -13.1, -3.27, 3.32], ["Ta", -13.04, -6.6, 6.6], ["Ta", -11.46, -4.94, 4.93], ["Ta", -9.84, -3.29, 3.33], ["Ta", -8.13, -1.68, 1.73], ["Ta", -8.19, -4.9, 4.95], ["Ta", -6.53, -3.28, 3.32], ["Ta", -4.91, -1.63, 1.64], ["Ta", -0.02, -19.65, -6.62]]}, "run_times": ["relaxations with the learned potential PET-MAD, and not DFT, 5 runs (55 to 206 atoms): 27 to 104 s each on 4 vCPUs (AMD EPYC).", "PBEsol relaxation, in VASP, 8 runs (200 to 206 atoms): 572 to 4,987 s each on 32 vCPUs (AMD EPYC, Intel Xeon).", "r²SCAN single point with optical matrix elements, in VASP, 6 runs (200 to 206 atoms): 2,791 to 5,314 s each on 32 vCPUs (AMD EPYC, Intel Xeon).", "PBEsol single point with optical matrix elements, in VASP, 6 runs (200 to 206 atoms): 971 to 3,280 s each on 32 vCPUs (AMD EPYC).", "LDA single point with optical matrix elements, in VASP, 6 runs (200 to 206 atoms): 1,399 to 3,175 s each on 32 vCPUs (AMD EPYC)."]}